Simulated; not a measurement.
{"formula": "Li3Pt3O8", "space_group": "R-3m", "property": "magnetic ground state among collinear orders", "method": {"name": "r²SCAN", "program": "dft", "known_error": "On oxides and halides that come out as metals without a U in our tests, it told rightly whether a magnet has a net moment or is an antiferromagnet in 25 of 44, and gave moments to 32 of 38 that have no magnetic order. Its competing phases and elements may have used any of our builds. Put on one zero, their energies agreed within 0.13 meV per atom in nine of ten, but about one magnetic run in fifty ended in another state."}, "notes": ["The moments are spins alone, and a site's is that within a sphere whose radius is about 0.4 of its atom's shortest bond.", "A label such as O2 counts that element's sites, in the structure's order.", "The values leave out spin–orbit coupling.", "The ground state's two gaps alone don't show whether spin–orbit coupling has inverted the bands.", "Without a U, r²SCAN can turn an insulating oxide or halide with moments into a metal.", "r²SCAN can give a metal moments that are too large, or that the real one lacks, and can choose the wrong order."], "caution": "Some of these results are doubtful; see the notes after them.", "values": {"magnetic_order": "antiferromagnetic", "kind_of_order_is_decided_in_this_method": true, "net_moment_μB_per_formula_unit": 0.0, "site_moments_μB": {"Pt": [0.12, -0.12], "O2": [0.07, -0.07]}, "list_of_orders": [{"order": "the ground state's order (spins opposed in all of the Pt–Pt pairs at 5.02 Å and none at 5.29 Å)", "energy_meV_per_magnetic_atom": -4.2}, {"order": "parallel spins", "energy_meV_per_magnetic_atom": 0}, {"order": "spins opposed in none of the Pt–Pt pairs at 5.02 Å and all at 5.29 Å", "energy_meV_per_magnetic_atom": 7.3}]}, "structure": {"cell": {"a": 6.114, "c": 14.11}, "sites": [["Li", "3a", 0, 0, 0], ["Li", "6c", 0, 0, 0.3883], ["Pt", "9d", 0.5, 0, 0.5], ["O", "6c", 0, 0, 0.2379], ["O", "18h", 0.1533, 0.8467, 0.0921]], "relaxed_in": "r²SCAN", "starting_structure": "a calculated one from the Alexandria database"}, "ground_state": {"method": "r²SCAN", "program": "dft", "energy_above_hull_meV_per_atom": 0}, "notes_on_the_results": {"notes": ["By their coarse meshes of k-points, the list's energies can be several meV off.", "Spins are parallel out to 3.06 Å, and opposed in all of the Pt–Pt pairs at 5.02 Å and in none at 5.29 Å. Each spin is spread over several atoms or lies between them. The spin density's absolute value adds up to 0.96 μB per formula unit, and the moments within atomic spheres, without their signs, to 0.77. The state that counts as parallel spins has a net moment of 0.99 μB per formula unit.", "This is the lowest state found from 11 collinear starts. The list's distances and energies, per Pt, are from rougher runs with fewer k-points, on the structure relaxed from parallel spins. With the full k-points, and relaxed only where that promised a gain, this state lies 3.0 meV per Pt below parallel spins. Relaxing this order promised next to no gain, so its structure is the one to which the parallel start relaxed. The list leaves out the starts that lost their opposed spins, or that were compared only on other k-points. On the structure relaxed from parallel spins, this order lies 3.0 meV per Pt below them with the full k-points, and 2.9 below them with a finer mesh."]}}